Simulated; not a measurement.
{"material": "Pt₃Sn(111) on HfO₂(110) (polar orthorhombic hafnia structure)", "family": "metal films on oxides and halides", "design": {"metal": "Pt3Sn(111)", "substrate": "o-HfO2(110)"}, "interface": "Pt₃Sn(111) on HfO₂(110) (polar orthorhombic hafnia structure)", "metal_structure": "L1₂", "model": "A clean film on a clean face, at 0 K. It is strained to a common cell with at least six of its atoms to a layer, and never to a smaller one or a multiple of that, even where the two lattices match, so it usually meets the face at many different sites. The work of adhesion is the work to part them, or twice the metal's surface energy if that is less. The contact angle follows from it by the Young–Dupré equation.", "method": "r²SCAN+rVV10 with PAW at 450 eV, in the DFT code. The learned potential PET-MAD searched for the face's reconstruction and the film's placing, and DFT relaxed the lowest that it found, with the ceramic's lower half held and the film's outer layers rigid. There is no dipole correction. Each material's crystal and surface energy, and an insulator's band edges, were calculated once beforehand, and aren't among this design's timed runs.", "check_against_measurements": {"summary": "The work of adhesion was compared with published wetting, mostly read at second hand (Harding 1970, Ogino 1973, Li 1992, Gladkikh 2015, and others). Nearly all is of liquid drops, whose works were divided by 0.78, the median ratio of the liquids' measured tensions to the calculated surface energies. On 46 pairs, changes were 0.73 J/m² off, against 0.84 for predicting none, but changes of substrate alone were no better than predicting none, and Fe, Co and Ni on silica came out about 1 J/m² too low. So the least change is supported only for a change of metal. A single contact angle, fitted to all pairs, does better, at 0.60. Pairs that reacted in the laboratory were left out, though some are allowed here, such as Ti on MgO. The angle was not scored, and the height and the barrier are unchecked. Three pairs that were found later, on Y₂O₃ and BaTiO₃, were missed by 0.4 to 0.6 J/m², and leave those figures nearly as they are. Only 16 of the listed crystals were compared, so the rest are unchecked, as are films of Sb, Bi and compounds.", "properties": {"work of adhesion": {"bar": "missed, with an error in a change of 0.73 J/m² where at most 0.45 was allowed, and 73% of signs right where 80% were needed", "least_change_taken_as_resolved": "0.8 J/m²"}}, "failed": {"a work of adhesion's change between two substrates": "an error in a change of 0.68 J/m², against a bar of 0.45 and 0.60 for predicting no change"}}, "known_limit": "The work to part is the strained film's, while the metal's surface energy is the unstrained one. The contact angle, the cap on the work of adhesion and any interface energy therefore mix the two, and may be biased where the strain changes the film's area by over 5%, as it does in this cell. The size of that bias wasn't calculated.", "warnings": ["The film is perfectly ordered, and none of its elements is let gather at a face. Its contact angle is only formal."], "work_of_adhesion_J_per_m2": 1.56, "work_to_part_J_per_m2": 1.56, "work_to_part_before_sides_relax_J_per_m2": 2.11, "work_to_part_by_PET_MAD_J_per_m2": 1.0, "given_back_as_sides_relax_J_per_m2": {"film": 0.19, "ceramic": 0.36}, "contact_angle_degrees": 95, "metal_surface_energy_J_per_m2": 1.71, "ceramic_surface_energy_mean_of_both_faces_J_per_m2": 2.02, "first_layer_above_highest_ceramic_atom_angstrom": 2.22, "first_layer_to_nearest_ceramic_atom": {"Pt–O": {"least_angstrom": 2.11, "mean_angstrom": 2.85, "film_atoms": 15, "film_atoms_near_the_least": 4, "near_means_within_angstrom": 0.35}, "Pt–Hf": {"least_angstrom": 2.79, "mean_angstrom": 3.1, "film_atoms": 15, "film_atoms_near_the_least": 9, "near_means_within_angstrom": 0.35}, "Sn–O": {"least_angstrom": 2.05, "mean_angstrom": 2.53, "film_atoms": 5, "film_atoms_near_the_least": 3, "near_means_within_angstrom": 0.35}, "Sn–Hf": {"least_angstrom": 3.25, "mean_angstrom": 3.44, "film_atoms": 5, "film_atoms_near_the_least": 5, "near_means_within_angstrom": 0.35}}, "in_the_top_angstrom_of_a_cell_of_the_bare_face": "4 O and 2 Hf", "area_angstrom2": 146.3, "film_principal_strains": [0.0273, 0.0226], "angle_as_laid_between_film_shortest_in_plane_bond_and_face_shortest_repeat_degrees": 29.9, "k_mesh": [3, 2, 1], "electron_barrier_with_HSE06_edges_eV": 3.21, "ceramic_HSE06_gap_on_its_mesh_eV": 6.14, "barrier_range_over_the_middle_atoms_eV": 0.48, "barrier_definition": "The bulk's HSE06 conduction edge, lined up on the electrostatic potential at the slab's middle atoms, less the slab's r²SCAN+rVV10 Fermi level. The range is the span of those atoms' line-ups. That span is between single sites of a thin, relaxed slab, and isn't the mean's error. In 173 test designs the innermost atoms alone moved the mean by at most about 0.25 eV.", "bulk_HSE06_and_r2SCAN_edges_seconds_on_16_CPUs": 103, "crystals": ["HfO₂ is indexed in Pca21, with a = 5.230 Å, b = 5.018 Å, c = 5.045 Å, as DFT relaxed it. It started from the Materials Project's entry mp-685097, which PET-MAD relaxed first.", "Pt₃Sn is indexed in Pm-3m, with a = 4.010 Å, as DFT relaxed it. It started from the Crystallography Open Database's entry 1523555, which PET-MAD relaxed first."], "structure_relaxed_by_PET_MAD": {"cell_angstrom": [[0.0, -10.09, 0.0], [14.496, -5.045, 0.0], [0.0, 0.0, 29.608]], "elements": ["O", "O", "O", "O", "O", "O", "O", "O", "O", "O", "O", "O", "Hf", "Hf", "Hf", "Hf", "Hf", "Hf", "Hf", "Hf", "O", "O", "O", "O", "O", "O", "O", "O", "Hf", "Hf", "Hf", "Hf", "Hf", "Hf", "Hf", "Hf", "O", "O", "O", "O", "O", "O", "O", "O", "O", "O", "O", "O", "O", "O", "O", "O", "O", "O", "O", "O", "O", "O", "O", "O", "Hf", "Hf", "Hf", "Hf", "Hf", "Hf", "Hf", "Hf", "O", "O", "O", "O", "O", "O", "O", "O", "Hf", "Hf", "Hf", "Hf", "Hf", "Hf", "Hf", "Hf", "O", "O", "O", "O", "O", "O", "O", "O", "O", "O", "O", "O", "O", "O", "O", "O", "O", "O", "O", "O", "O", "O", "O", "O", "Hf", "Hf", "Hf", "Hf", "Hf", "Hf", "Hf", "Hf", "O", "O", "O", "O", "O", "O", "O", "O", "Hf", "Hf", "Hf", "Hf", "Hf", "Hf", "Hf", "Hf", "O", "O", "O", "O", "O", "O", "O", "O", "O", "O", "O", "O", "Pt", "Pt", "Pt", "Pt", "Pt", "Pt", "Pt", "Pt", "Pt", "Pt", "Pt", "Pt", "Pt", "Pt", "Pt", "Sn", "Sn", "Sn", "Sn", "Sn", "Pt", "Pt", "Pt", "Pt", "Pt", "Pt", "Pt", "Pt", "Pt", "Pt", "Pt", "Pt", "Pt", "Pt", "Pt", "Sn", "Sn", "Sn", "Sn", "Sn", "Pt", "Pt", "Pt", "Pt", "Pt", "Pt", "Pt", "Pt", "Pt", "Pt", "Pt", "Pt", "Pt", "Pt", "Pt", "Sn", "Sn", "Sn", "Sn", "Sn", "Pt", "Pt", "Pt", "Pt", "Pt", "Pt", "Pt", "Pt", "Pt", "Pt", "Pt", "Pt", "Pt", "Pt", "Pt", "Sn", "Sn", "Sn", "Sn", "Sn"], "positions_angstrom": [[4.794, -8.888, 5.5], [4.794, -3.844, 5.5], [12.042, -8.888, 5.5], [12.042, -13.933, 5.5], [0.401, -6.695, 5.515], [0.401, -1.65, 5.515], [7.649, -6.695, 5.515], [7.649, -11.74, 5.515], [4.888, -6.276, 5.672], [4.888, -11.321, 5.672], [12.136, -6.276, 5.672], [12.136, -11.321, 5.672], [3.209, -10.083, 5.947], [3.209, -5.038, 5.947], [10.458, -10.083, 5.947], [10.458, -5.038, 5.947], [6.543, -10.163, 5.973], [6.543, -5.118, 5.973], [13.791, -10.163, 5.973], [13.791, -5.118, 5.973], [1.305, -9.263, 6.04], [1.305, -4.218, 6.04], [8.553, -9.263, 6.04], [8.553, -4.218, 6.04], [2.807, -6.856, 6.796], [2.807, -1.812, 6.796], [10.055, -6.856, 6.796], [10.055, -11.901, 6.796], [4.764, -7.581, 7.228], [4.764, -2.536, 7.228], [12.012, -7.581, 7.228], [12.012, -12.626, 7.228], [0.962, -7.548, 7.247], [0.962, -2.503, 7.247], [8.21, -7.548, 7.247], [8.21, -12.592, 7.247], [6.452, -8.823, 7.596], [6.452, -3.778, 7.596], [13.701, -8.823, 7.596], [13.701, -13.868, 7.596], [3.617, -9.372, 7.706], [3.617, -4.327, 7.706], [10.865, -9.372, 7.706], [10.865, -4.327, 7.706], [6.492, -6.28, 7.702], [6.492, -11.325, 7.702], [13.74, -6.28, 7.702], [13.74, -11.325, 7.702], [1.351, -8.834, 9.059], [1.351, -3.79, 9.059], [8.599, -8.834, 9.059], [8.599, -3.79, 9.059], [4.165, -6.873, 9.101], [4.165, -1.828, 9.101], [11.414, -6.873, 9.101], [11.414, -11.918, 9.101], [1.438, -6.303, 9.154], [1.438, -1.258, 9.154], [8.686, -6.303, 9.154], [8.686, -11.348, 9.154], [6.886, -10.074, 9.394], [6.886, -5.029, 9.394], [14.134, -10.074, 9.394], [14.134, -5.029, 9.394], [3.096, -10.111, 9.566], [3.096, -5.066, 9.566], [10.344, -10.111, 9.566], [10.344, -5.066, 9.566], [5.065, -9.397, 9.977], [5.065, -4.352, 9.977], [12.313, -9.397, 9.977], [12.313, -4.352, 9.977], [6.569, -6.853, 10.446], [6.569, -11.891, 10.45], [13.82, -6.859, 10.44], [13.818, -11.901, 10.442], [1.272, -7.583, 10.845], [1.277, -2.529, 10.847], [8.516, -7.578, 10.85], [8.508, -12.61, 10.87], [4.753, -7.577, 11.017], [4.754, -2.534, 11.005], [11.998, -7.576, 11.006], [11.996, -12.613, 11.004], [2.924, -8.84, 11.241], [2.919, -3.797, 11.238], [10.178, -8.834, 11.235], [10.16, -3.791, 11.224], [0.217, -9.376, 11.296], [0.21, -4.321, 11.283], [7.442, -9.368, 11.306], [7.432, -4.309, 11.301], [3.048, -6.32, 11.331], [3.06, -1.269, 11.334], [10.275, -6.322, 11.307], [10.28, -11.36, 11.329], [5.067, -8.826, 12.72], [5.05, -3.779, 12.707], [12.339, -8.819, 12.734], [12.295, -13.872, 12.694], [0.766, -6.827, 12.719], [0.795, -1.826, 12.724], [8.003, -6.827, 12.731], [8.006, -11.898, 12.778], [5.2, -6.333, 12.827], [5.214, -11.375, 12.815], [12.433, -6.313, 12.772], [12.452, -11.363, 12.787], [3.419, -10.129, 13.065], [3.4, -5.093, 13.062], [10.654, -10.114, 13.076], [10.631, -5.066, 12.999], [6.895, -10.118, 13.131], [6.858, -5.064, 13.116], [14.116, -10.101, 13.085], [14.118, -5.103, 13.118], [1.646, -9.415, 13.713], [1.599, -4.372, 13.689], [8.866, -9.394, 13.646], [8.849, -4.37, 13.649], [3.095, -6.884, 14.223], [3.086, -1.815, 14.231], [10.344, -6.832, 14.146], [10.336, -11.892, 14.185], [5.068, -7.653, 14.544], [5.058, -2.558, 14.491], [12.271, -7.569, 14.519], [12.286, -12.663, 14.481], [1.185, -7.595, 14.55], [1.196, -2.556, 14.606], [8.46, -7.586, 14.557], [8.45, -12.7, 14.638], [6.772, -8.815, 14.673], [6.716, -3.778, 14.664], [13.939, -8.854, 14.756], [13.969, -13.829, 14.605], [4.211, -9.485, 14.935], [4.138, -4.418, 14.916], [11.273, -9.358, 14.942], [11.267, -4.356, 14.881], [6.771, -6.384, 14.943], [6.766, -11.449, 14.964], [14.025, -6.382, 14.816], [13.996, -11.347, 14.855], [12.289, -17.111, 17.342], [9.48, -22.084, 17.243], [21.082, -21.531, 17.093], [18.213, -17.39, 17.275], [15.426, -22.358, 17.351], [15.259, -17.148, 17.374], [12.205, -22.357, 17.322], [9.339, -17.215, 17.221], [21.033, -26.755, 17.095], [18.202, -22.272, 17.305], [13.688, -24.733, 17.405], [11.308, -19.738, 17.05], [8.396, -14.496, 17.314], [18.979, -24.884, 16.998], [16.381, -19.656, 17.329], [13.887, -20.161, 16.616], [10.984, -14.772, 16.896], [8.265, -19.673, 17.27], [19.113, -19.81, 16.955], [16.418, -24.859, 17.234], [12.314, -20.47, 19.492], [9.484, -15.569, 19.583], [20.997, -25.51, 19.503], [18.141, -20.452, 19.532], [15.247, -15.465, 19.613], [15.16, -20.599, 19.575], [12.31, -15.472, 19.612], [9.468, -20.45, 19.56], [21.046, -20.509, 19.546], [18.164, -25.538, 19.51], [13.783, -18.049, 19.543], [10.793, -23.07, 19.593], [7.876, -17.992, 19.479], [19.742, -17.991, 19.464], [16.764, -23.068, 19.621], [13.751, -23.026, 19.523], [10.884, -18.054, 19.438], [7.956, -12.864, 19.404], [19.655, -23.037, 19.361], [16.694, -18.006, 19.539], [15.234, -18.848, 21.793], [12.335, -23.893, 21.793], [9.435, -18.848, 21.793], [21.033, -18.848, 21.793], [18.133, -23.893, 21.793], [12.335, -18.848, 21.793], [9.435, -13.803, 21.793], [21.032, -23.893, 21.793], [18.133, -18.848, 21.793], [15.234, -23.893, 21.793], [13.784, -21.37, 21.793], [10.885, -16.326, 21.793], [7.986, -21.37, 21.793], [19.583, -21.37, 21.793], [16.684, -16.326, 21.793], [13.784, -16.326, 21.793], [10.885, -21.37, 21.793], [7.986, -16.326, 21.793], [19.583, -26.415, 21.793], [16.684, -21.37, 21.793], [12.335, -17.166, 24.108], [9.435, -22.211, 24.108], [21.033, -22.211, 24.108], [18.133, -17.166, 24.108], [15.234, -22.211, 24.108], [15.234, -17.166, 24.108], [12.335, -22.211, 24.108], [9.435, -17.166, 24.108], [21.033, -27.256, 24.108], [18.133, -22.211, 24.108], [13.784, -24.734, 24.108], [10.885, -19.689, 24.108], [7.986, -14.644, 24.108], [19.583, -24.734, 24.108], [16.684, -19.689, 24.108], [13.784, -19.689, 24.108], [10.885, -14.644, 24.108], [7.986, -19.689, 24.108], [19.583, -19.689, 24.108], [16.684, -24.734, 24.108]]}, "structure_relaxed_by_DFT": {"cell_angstrom": [[0.0, -10.09, 0.0], [14.496, -5.045, 0.0], [0.0, 0.0, 29.608]], "elements": ["O", "O", "O", "O", "O", "O", "O", "O", "O", "O", "O", "O", "Hf", "Hf", "Hf", "Hf", "Hf", "Hf", "Hf", "Hf", "O", "O", "O", "O", "O", "O", "O", "O", "Hf", "Hf", "Hf", "Hf", "Hf", "Hf", "Hf", "Hf", "O", "O", "O", "O", "O", "O", "O", "O", "O", "O", "O", "O", "O", "O", "O", "O", "O", "O", "O", "O", "O", "O", "O", "O", "Hf", "Hf", "Hf", "Hf", "Hf", "Hf", "Hf", "Hf", "O", "O", "O", "O", "O", "O", "O", "O", "Hf", "Hf", "Hf", "Hf", "Hf", "Hf", "Hf", "Hf", "O", "O", "O", "O", "O", "O", "O", "O", "O", "O", "O", "O", "O", "O", "O", "O", "O", "O", "O", "O", "O", "O", "O", "O", "Hf", "Hf", "Hf", "Hf", "Hf", "Hf", "Hf", "Hf", "O", "O", "O", "O", "O", "O", "O", "O", "Hf", "Hf", "Hf", "Hf", "Hf", "Hf", "Hf", "Hf", "O", "O", "O", "O", "O", "O", "O", "O", "O", "O", "O", "O", "Pt", "Pt", "Pt", "Pt", "Pt", "Pt", "Pt", "Pt", "Pt", "Pt", "Pt", "Pt", "Pt", "Pt", "Pt", "Sn", "Sn", "Sn", "Sn", "Sn", "Pt", "Pt", "Pt", "Pt", "Pt", "Pt", "Pt", "Pt", "Pt", "Pt", "Pt", "Pt", "Pt", "Pt", "Pt", "Sn", "Sn", "Sn", "Sn", "Sn", "Pt", "Pt", "Pt", "Pt", "Pt", "Pt", "Pt", "Pt", "Pt", "Pt", "Pt", "Pt", "Pt", "Pt", "Pt", "Sn", "Sn", "Sn", "Sn", "Sn", "Pt", "Pt", "Pt", "Pt", "Pt", "Pt", "Pt", "Pt", "Pt", "Pt", "Pt", "Pt", "Pt", "Pt", "Pt", "Sn", "Sn", "Sn", "Sn", "Sn"], "positions_angstrom": [[4.794, -8.888, 5.5], [4.794, -3.844, 5.5], [12.042, -8.888, 5.5], [12.042, -13.933, 5.5], [0.401, -6.695, 5.515], [0.401, -1.65, 5.515], [7.649, -6.695, 5.515], [7.649, -11.74, 5.515], [4.888, -6.276, 5.672], [4.888, -11.321, 5.672], [12.136, -6.276, 5.672], [12.136, -11.321, 5.672], [3.209, -10.083, 5.947], [3.209, -5.038, 5.947], [10.458, -10.083, 5.947], [10.458, -5.038, 5.947], [6.543, -10.163, 5.973], [6.543, -5.118, 5.973], [13.791, -10.163, 5.973], [13.791, -5.118, 5.973], [1.305, -9.263, 6.04], [1.305, -4.218, 6.04], [8.553, -9.263, 6.04], [8.553, -4.218, 6.04], [2.807, -6.856, 6.796], [2.807, -1.812, 6.796], [10.055, -6.856, 6.796], [10.055, -11.901, 6.796], [4.764, -7.581, 7.228], [4.764, -2.536, 7.228], [12.012, -7.581, 7.228], [12.012, -12.626, 7.228], [0.962, -7.548, 7.247], [0.962, -2.503, 7.247], [8.21, -7.548, 7.247], [8.21, -12.592, 7.247], [6.452, -8.823, 7.596], [6.452, -3.778, 7.596], [13.701, -8.823, 7.596], [13.701, -13.868, 7.596], [3.617, -9.372, 7.706], [3.617, -4.327, 7.706], [10.865, -9.372, 7.706], [10.865, -4.327, 7.706], [6.492, -6.28, 7.702], [6.492, -11.325, 7.702], [13.74, -6.28, 7.702], [13.74, -11.325, 7.702], [1.351, -8.834, 9.059], [1.351, -3.79, 9.059], [8.599, -8.834, 9.059], [8.599, -3.79, 9.059], [4.165, -6.873, 9.101], [4.165, -1.828, 9.101], [11.414, -6.873, 9.101], [11.414, -11.918, 9.101], [1.438, -6.303, 9.154], [1.438, -1.258, 9.154], [8.686, -6.303, 9.154], [8.686, -11.348, 9.154], [6.886, -10.074, 9.394], [6.886, -5.029, 9.394], [14.134, -10.074, 9.394], [14.134, -5.029, 9.394], [3.096, -10.111, 9.566], [3.096, -5.066, 9.566], [10.344, -10.111, 9.566], [10.344, -5.066, 9.566], [5.065, -9.397, 9.977], [5.065, -4.352, 9.977], [12.313, -9.397, 9.977], [12.313, -4.352, 9.977], [6.57, -6.868, 10.422], [6.571, -11.91, 10.421], [13.822, -6.874, 10.416], [13.822, -11.92, 10.418], [1.275, -7.58, 10.838], [1.281, -2.528, 10.84], [8.518, -7.578, 10.843], [8.511, -12.61, 10.86], [4.758, -7.572, 11.01], [4.757, -2.528, 10.996], [12.002, -7.57, 11.001], [12.001, -12.61, 11.0], [2.925, -8.84, 11.242], [2.918, -3.798, 11.233], [10.176, -8.837, 11.234], [10.158, -3.791, 11.22], [0.24, -9.392, 11.289], [0.228, -4.338, 11.272], [7.458, -9.383, 11.296], [7.448, -4.325, 11.292], [3.051, -6.321, 11.325], [3.058, -1.268, 11.327], [10.275, -6.324, 11.297], [10.281, -11.362, 11.319], [5.084, -8.834, 12.702], [5.062, -3.787, 12.677], [12.353, -8.823, 12.706], [12.311, -13.878, 12.663], [0.771, -6.828, 12.697], [0.793, -1.834, 12.702], [8.001, -6.839, 12.707], [8.006, -11.9, 12.745], [5.209, -6.341, 12.799], [5.227, -11.376, 12.774], [12.446, -6.314, 12.743], [12.466, -11.362, 12.758], [3.426, -10.126, 13.049], [3.401, -5.095, 13.053], [10.665, -10.119, 13.052], [10.64, -5.065, 12.979], [6.897, -10.116, 13.127], [6.862, -5.071, 13.108], [14.114, -10.092, 13.077], [14.116, -5.108, 13.104], [1.658, -9.435, 13.737], [1.607, -4.383, 13.691], [8.875, -9.418, 13.656], [8.858, -4.393, 13.654], [3.106, -6.908, 14.192], [3.102, -1.839, 14.166], [10.357, -6.864, 14.082], [10.351, -11.929, 14.128], [5.079, -7.647, 14.514], [5.069, -2.556, 14.443], [12.28, -7.562, 14.502], [12.305, -12.656, 14.46], [1.188, -7.597, 14.522], [1.208, -2.555, 14.58], [8.482, -7.595, 14.532], [8.462, -12.699, 14.597], [6.782, -8.812, 14.67], [6.726, -3.77, 14.64], [13.944, -8.848, 14.743], [13.975, -13.821, 14.578], [4.24, -9.493, 14.903], [4.183, -4.445, 14.872], [11.298, -9.383, 14.896], [11.309, -4.393, 14.836], [6.782, -6.387, 14.902], [6.763, -11.442, 14.915], [14.034, -6.376, 14.791], [14.004, -11.331, 14.833], [12.304, -17.136, 17.269], [9.398, -22.106, 17.2], [21.089, -21.537, 17.036], [18.136, -17.355, 17.214], [15.456, -22.378, 17.279], [15.24, -17.176, 17.314], [12.146, -22.368, 17.248], [9.343, -17.262, 17.161], [20.962, -26.809, 17.045], [18.227, -22.221, 17.243], [13.708, -24.701, 17.319], [11.226, -19.763, 16.997], [8.422, -14.545, 17.256], [19.01, -24.835, 16.983], [16.396, -19.665, 17.248], [13.851, -20.151, 16.631], [10.992, -14.807, 16.837], [8.209, -19.707, 17.218], [19.146, -19.76, 16.917], [16.438, -24.903, 17.199], [12.338, -20.487, 19.41], [9.481, -15.602, 19.513], [20.988, -25.533, 19.431], [18.117, -20.448, 19.465], [15.195, -15.47, 19.536], [15.15, -20.625, 19.483], [12.296, -15.458, 19.511], [9.51, -20.428, 19.479], [21.051, -20.506, 19.465], [18.147, -25.567, 19.443], [13.762, -18.054, 19.471], [10.783, -23.062, 19.522], [7.854, -18.0, 19.384], [19.736, -18.02, 19.338], [16.785, -23.062, 19.531], [13.717, -23.031, 19.467], [10.905, -18.048, 19.398], [7.958, -12.914, 19.372], [19.643, -23.054, 19.31], [16.667, -18.019, 19.486], [15.225, -18.838, 21.708], [12.326, -23.883, 21.708], [9.427, -18.838, 21.708], [21.024, -18.838, 21.708], [18.124, -23.883, 21.708], [12.326, -18.838, 21.708], [9.427, -13.793, 21.708], [21.024, -23.883, 21.708], [18.124, -18.838, 21.708], [15.225, -23.883, 21.708], [13.776, -21.36, 21.708], [10.876, -16.316, 21.708], [7.977, -21.36, 21.708], [19.574, -21.36, 21.708], [16.675, -16.316, 21.708], [13.776, -16.316, 21.708], [10.876, -21.36, 21.708], [7.977, -16.316, 21.708], [19.574, -26.405, 21.708], [16.675, -21.36, 21.708], [12.326, -17.156, 24.023], [9.427, -22.201, 24.023], [21.024, -22.201, 24.023], [18.124, -17.156, 24.023], [15.225, -22.201, 24.023], [15.225, -17.156, 24.023], [12.326, -22.201, 24.023], [9.427, -17.156, 24.023], [21.024, -27.246, 24.023], [18.124, -22.201, 24.023], [13.776, -24.724, 24.023], [10.876, -19.679, 24.023], [7.977, -14.634, 24.023], [19.574, -24.724, 24.023], [16.675, -19.679, 24.023], [13.776, -19.679, 24.023], [10.876, -14.634, 24.023], [7.977, -19.679, 24.023], [19.574, -19.679, 24.023], [16.675, -24.724, 24.023]]}, "run_times": ["search of a film's placings with PET-MAD (224 atoms): 325 s on 16 vCPUs (AMD EPYC).", "r²SCAN+rVV10 relaxation of a slab, 5 runs (80 to 224 atoms): 105 to 1,561 s each on 16 vCPUs (AMD EPYC, Intel Xeon).", "r²SCAN+rVV10 levels of a slab (224 atoms): 317 s on 16 vCPUs (AMD EPYC)."]}